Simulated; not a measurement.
{"formula": "YbCl3", "space_group": "P4_2/mnm", "property": "Bader charges", "method": {"name": "r²SCAN+rVV10, with Bader's analysis of the density", "program": "our DFT code", "known_error": "In our tests on over 100 crystals, our DFT code's and VASP's mean charges of an element differed by 0.01 e in the median, and by about 0.3 e at most, in perchlorates, where our DFT code's match a calculation with all the electrons."}, "notes": ["A Bader charge is not an oxidation state: in a salt it's usually smaller, and in an alloy it also counts how the atoms share the space.", "Our own script averages the atoms' charges, and gives any maximum of the density on a bond between two like atoms of a non-metal or metalloid to those atoms.", "The values leave out spin–orbit coupling.", "The remaining notes are on the crystal's structure and ground state.", "r²SCAN binds trivalent Yb too weakly, by about 0.6 eV for each Yb atom beyond its usual error, and divalent YbCl₂ by 0.4, in our tests against measurement. It also puts Yb's filled 4f levels too high, which narrows the gap of a compound of divalent Yb or closes it.", "Beside the open 4f shell of trivalent Ce, Eu or Yb, the gap in r²SCAN+rVV10 usually opens at the 4f levels, and was 4 to 8 times too narrow in our tests on five oxides.", "r²SCAN+rVV10 can choose the wrong magnetic order, or give one to a crystal that really has none."], "caution": "The crystal's structure or ground state is in some doubt; see the notes after the results.", "values": {"mean_charges_e": {"Yb": 2.07, "Cl": -0.69}, "mean_basin_volumes_Å3": {"Yb": 13.8, "Cl": 31.9}}, "structure": {"cell": {"a": 6.187, "c": 11.452}, "sites": [["Yb", "4e", 0, 0, 0.1707], ["Cl", "4f", 0.1959, 0.1959, 0], ["Cl", "8j", 0.2026, 0.2026, 0.3357]], "relaxed_in": "r²SCAN+rVV10", "starting_structure": "a guess, made by putting other elements into another crystal's structure, and relaxing or resizing it with learned potentials"}, "ground_state": {"method": "r²SCAN+rVV10", "program": "our DFT code", "energy_above_hull_meV_per_atom": 13, "magnetic_order": "antiferromagnetic", "kind_of_order_is_decided_in_this_method": false}, "notes_on_the_results": {"notes": ["The remaining notes are on the crystal's structure and ground state.", "The crystal lies 13 meV per atom above another structure of this formula, one built by analogy with a form of YCl₃, in space group C2/m.", "The magnetic order is undecided, since the lowest states are too close to rank with confidence.", "The gap depends on the order: in r²SCAN+rVV10 and on the same k-points, another state, with a net moment of 1.0 μB per formula unit, has a gap that is 0.10 eV narrower."]}, "run_times": {"this_property": ["Our DFT code, r²SCAN+rVV10 single point with Bader charges (16 atoms, 100 k-points, spin-polarised): 78 s on 16 vCPUs (Intel Xeon)."]}}